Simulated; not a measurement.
{"film": "amorphous In–Ga–Zn oxide (In:Ga:Zn = 2:1:1)", "defect": "one added F", "series": "Added F atoms in amorphous In–Ga–Zn oxide (In:Ga:Zn = 2:1:1), from site to site", "method": "Plane-wave PAW DFT in our DFT code, at the one k-point (¼, ¼, ¼) and at the film's own fixed lattice. r²SCAN found the structures, with the middle of a smooth cutoff at 330 eV in the searches and then at 540 eV. HSE06, DD-PBE0 and HISS are single points at those structures, at 510 eV. DD-PBE0 has 1/ε∞ = 0.267 of exact exchange, by the film's calculated ε∞, and HISS is a double range-separated hybrid. An even number of electrons was relaxed without spin, and then tested for a lower magnetic state in r²SCAN, but not in the hybrids. \"HSE06, relaxed\" is no single point, but has each structure converged again in HSE06. At each charge DFT relaxed starting structures about the site. Where a first round of those gave a form of the wanted sort, with an even number of electrons, a learned potential proposed more. The lowest form of that sort was taken, which needn't be the lowest in the cell. Where hops were searched, it then settled, step by step, into any lower minimum that it reaches with its charge kept, either over less than 0.2 eV or, if that minimum is no hop away, by a way no higher than its lowest hop. The film wasn't annealed about it. Only the ion F⁻ was searched, between the film's atoms or in the place of an O that it pushes out. The first starts lay within about 3.5 Å of the chosen O, and were followed wherever they relaxed to. A formation energy has the Fermi level at the same method's conduction edge, counts F from ½F₂ at rest, and has Kumagai and Oba's correction for a charge's images. The edges are from a 2×2×2 mesh through Γ. Electrons that spread over more than a quarter of the atoms are the band's, and give no value. Atoms' charges and spins, lengths and harmonic wavenumbers are r²SCAN's, the last with all but the defect's own atoms held. A free energy adds the ideal gases, those atoms' modes and an O₂'s spin states, less the chosen O's three modes for each O of the film that those atoms include or replace, and no other change in the film's vibrations or edges. To see whether the glass itself had relaxed, each of r²SCAN's forms was undone and relaxed, which can miss a gain. A form one hop away wasn't, and may include one. It's the end of a hop that was recorded, and others may end lower. In, Ga and Zn count as bonded to O, F or N within 2.65, 2.35 and 2.5 Å, and to Cl within 0.35 more. Two anions are bonded within 2.1 Å, or 2.3 with Cl. A metal's count of O leaves out an added O₂. Its bond to O is broken or made if it passes that length by 0.15 Å on both sides. Coordinates are in Å from the middle of the defect's anions, or from the O that has most of a lone hole, as are a form's distances to the chosen site and to other forms. The film's change leaves out any atom that is added or taken out, with its bonds.", "film's_making": "The film is modelled by 8 cubic, periodic and stoichiometric cells of 171 atoms, with no surface and no hydrogen of their own. A learned potential cooled each from a melt, at 10 K/ps from 1,900 to 700 K, at no pressure. r²SCAN relaxed the cells to zero pressure, though a cube keeps a shear stress of about 1 GPa, and aged them: it put a vacancy (neutral, and +2) or a proton at each O, or a hydride beside each metal atom, relaxed, undid that and relaxed again, and kept any form that was over 0.04 eV lower with no O–O or metal–metal bond. A wider search can still find lower ones. A sputtered or ALD film isn't made so, and its structure may differ.", "known_errors": "At 30 sites of ten such defects in three compositions, r²SCAN's search was repeated with up to twice the starts and other random shakes. Of their 55 forms, 51 kept their energy within 0.05 eV. The other four differed by 0.3 to 0.5 eV (20 to 35% of r²SCAN's mean gap), two each way, so a search can miss a lower form. In cells four times as large, relaxed again in r²SCAN at the lower cutoff and with no new search, 55 formation energies moved by 0.13 eV, and 39 levels by 0.12 (root mean squares; both about 9% of that gap). Those of charged added O, of two holes and of two trapped electrons moved by up to 0.5. At the same structures, 16 r²SCAN levels differed in VASP by 0.04 eV, and 47 formation energies by 0.08 (root mean squares; 3 and 6% of that gap).", "lab_check": "No energy or level of this defect in an amorphous film was compared with a measurement, so those and their trends with composition are unchecked. In crystals, the enthalpies of making ZnF₂ and GaF₃ from their metals' oxides and F₂, with O₂ given off, were compared with measured ones, at 298 K and with r²SCAN's harmonic modes. HSE06's were 2.5% off (0.05 eV for each F; a root mean square), within our bar of 0.2 eV, r²SCAN's and DD-PBE0's 3%, and HISS's 6%. HSE06's gap of amorphous InGaZnO₄ is 21% under measured ones, and DD-PBE0's and HISS's are 8 to 9% over.", "cell": {"atoms": "In36 Ga18 Zn18 O99", "side_Å": 13.19, "film's_density_g/cm³": 6.1}, "site": "cell 5, site 77, an O that was chosen at random, apart from its cell's others", "cell's_gap_eV": {"r²SCAN": 1.26, "HSE06": 2.34, "DD-PBE0": 3.2, "HISS": 3.25, "HSE06, relaxed": 2.39}, "calculated_static_permittivity_in_the_correction": 13.8, "charges": [{"charge": "−1", "starting_structures": "45", "it_is": "a fluoride ion", "its_anions": [{"atom": "F", "its_metals_(and_how_many_O_each_has)": "In at 2.14 Å (5 O), Zn at 2.26 Å (4 O), Ga at 2.30 Å (4 O)", "Bader_charge_e": -0.81}], "from_the_chosen_site_Å": 5.35, "film's_change": {"furthest_move": "O by 1.07 Å", "move_over_0.5_Å": "3 O and 1 Zn", "bonds_broken": "2 In–O and 2 Zn–O", "bonds_made": "3 In–O and 3 Zn–O"}, "atoms_within_3.5_Å_xyz": "F 0.00 0.00 0.00; In -0.54 1.43 -1.50; Zn 2.18 -0.45 0.35; Ga -0.82 -1.36 1.66; O 1.00 -1.80 1.44; O -2.38 0.40 -1.28; O 2.30 1.29 -0.71; In -1.66 -1.52 -1.58; O -0.16 -0.39 -2.75; O -2.02 -2.04 0.41; O -1.43 0.13 2.55; O -0.56 2.87 0.14; O 1.02 1.85 2.17; In -1.07 2.14 2.13; O 2.49 -1.95 -1.05; In 1.74 2.86 0.60; O -0.25 -3.10 -1.45; In 1.80 -1.03 -2.77", "its_own_atoms'_wavenumbers_cm⁻¹": [396, 224, 173], "formation_energy_eV": {"r²SCAN": -3.19, "HSE06": -3.03, "DD-PBE0": -3.42, "HISS": -3.5, "HSE06, relaxed": -3.07}, "of_which_the_images'_correction_in_r²SCAN_eV": 0.11, "to_add_for_a_free_energy_eV": {"against": "1 bar of F₂", "100 °C": 0.32}}], "notes": ["At charge −1, this is the form into which it settled while its hops were searched, 0.07 eV under the first search's lowest in r²SCAN.", "At charge −1, the film doesn't go back once the defect is undone, but in r²SCAN stays 0.21 eV over where it began."], "note_on_the_runs": "A run of rough relaxations has up to four, with the time of all and the steps of the longest.", "run_times": ["rough r²SCAN relaxations of a search, in our DFT code, 14 runs (171 to 172 atoms): 64 to 1,931 s each on 4 vCPUs (AMD EPYC, Intel Xeon).", "relaxations with a learned potential, and not DFT (172 atoms): 6 s on one shared H100.", "r²SCAN relaxation and single point, in our DFT code, 4 runs (171 to 172 atoms): 189 to 530 s each on 8 vCPUs (AMD EPYC, Intel Xeon).", "single points in HSE06, DD-PBE0, HISS, with the search for lower states, in our DFT code, 3 runs (171 to 172 atoms): 42 to 75 s each on one H100.", "HSE06 relaxation and single point, in our DFT code, 2 runs (172 atoms): 25 to 27 s each on one H100.", "r²SCAN force constants by finite differences, in our DFT code, 3 runs (171 to 172 atoms): 238 to 364 s each on 8 vCPUs (AMD EPYC, Intel Xeon).", "the molecule F₂ in each method, with its modes, in our DFT code (2 atoms): 270 s on 8 vCPUs (AMD EPYC).", "rough r²SCAN relaxations of a search, in our DFT code (171 atoms): 49 s on 8 vCPUs (AMD EPYC).", "HSE06 relaxation and single point, in our DFT code (171 atoms): 23 s on one H200.", "single points in r²SCAN, HSE06, DD-PBE0, HISS, with the search for lower states, in our DFT code (171 atoms): 144 s on one H200.", "single points in HSE06, with the search for lower states, in our DFT code (171 atoms): 37 s on one H200."]}